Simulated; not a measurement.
{"formula": "K2AlBr5", "space_group": "I4mm", "property": "spin–orbit splittings at the band edges", "method": {"name": "r²SCAN with spin–orbit coupling", "program": "dft", "known_error": "In our tests on 11 semiconductors with no atom heavier than tellurium, r²SCAN's split-off energies were typically 5% under the measured ones (in Carrier and Wei, arXiv:cond-mat/0403409), while its gaps are usually too narrow, and its spin splittings have had only one test against measurement (Sakano et al., arXiv:1205.3005)."}, "notes": ["The bands, and so the gap, were made self-consistent with spin–orbit coupling, with no atom moved.", "Coordinates of k are in the reciprocal axes of the conventional cell.", "The remaining notes are on the crystal's structure and ground state.", "The gap of a halide in r²SCAN+rVV10 is typically 25 to 35% too narrow, by our tests."], "structure": {"cell": {"a": 7.617, "c": 9.231}, "sites": [["K", "4b", 0, 0.5, 0], ["Al", "2a", 0, 0, 0.2043], ["Br", "2a", 0, 0, 0.955], ["Br", "8c", 0.2234, 0.2234, 0.2579]], "relaxed_in": "r²SCAN+rVV10", "starting_structure": "a calculated one from the Alexandria database"}, "values": {"r²SCAN_gap_without_the_coupling_eV": 3.92, "r²SCAN_gap_with_the_coupling_eV": 3.86, "valence_top_at": "near k = (0.1, 0, 0.02)", "conduction_bottom_at": "Γ", "valence_spin_splitting_meV": 43, "valence_spin_splitting_coefficient_α_eV_Å": 0.23, "conduction_spin_splitting_meV": 0, "conduction_spin_splitting_coefficient_α_eV_Å": "under 0.05"}, "ground_state": {"method": "r²SCAN+rVV10", "program": "dft", "energy_above_hull_meV_per_atom": 75, "magnetic_order": "none"}, "notes_on_the_results": {"notes": ["Without the coupling, the valence edge at Γ has three levels within 103 meV. With it, the second pair of levels there lies 14 meV lower than the first, and the third 280 meV lower. The closest fit to one threefold level has a split-off energy of 263 meV. That doesn't count as a value, since the fit misses one of the levels by 32 meV.", "Without the coupling, the conduction edge isn't a threefold level that lies clear of the other bands, so it gets no split-off energy.", "Spins at the valence edge: the band's two branches lie 43 meV apart. The edge lies 0.087 Å⁻¹ from Γ, where time reversal makes them meet, and 16 meV higher than the band there. Near Γ they part by 2αk, with a linear coefficient α of 0.23 eV Å across [0 0 1] and next to nothing along it. The spins circle round the point at right angles to k, in Rashba's pattern. Their component along any one axis makes up at most 50% of their squared length, with each direction of k weighted by its splitting squared. Rashba's pattern makes up 100% of the spins' squared length, with the same weights.", "Spins at the conduction edge: the band's two branches lie within 1 meV of each other. Near Γ they have no splitting that is linear in k, or one with a coefficient under 0.05 eV Å. The fit gives about 0.017, which is too small to be resolved here."]}, "run_times": {"this_property": ["r²SCAN single point, 2 runs (8 atoms): 6 s (45 k-points) and 9 s (144 k-points) on 4 vCPUs (Intel Xeon).", "r²SCAN single point with band energies, 2 runs (8 atoms, 45 k-points): 5 s (bands at 3 k-points) and 14 s (bands at 37 k-points) on 4 vCPUs (Intel Xeon).", "r²SCAN+SOC single point with band energies (8 atoms, 45 k-points, with a search for the band edges over many further k-points): 20 s on 16 vCPUs (Intel Xeon).", "Together these used 7.6 vCPU-minutes."]}}